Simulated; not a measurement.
{"formula": "Be4H7Cl", "space_group": "Pmn2_1", "property": "band gap", "method": {"name": "HSE06, without phonons or spin–orbit coupling, but for the values that name the coupling", "program": "dft"}, "notes": ["HSE06's band edges were sought on its k-mesh, at points where the ground state's bands lie at or near their edges, and where its own levels pointed to a narrower gap. So a place that symmetry doesn't fix is usually taken from those bands, and is only rough.", "Coordinates of k are in the reciprocal axes of the conventional cell."], "structure": {"cell": {"a": 11.802, "b": 4.658, "c": 4.25}, "sites": [["Be", "4b", 0.0934, 0.0046, 0], ["Be", "4b", 0.2468, 0.6669, 0.2916], ["H", "2a", 0, 0.8613, 0.838], ["H", "4b", 0.1437, 0.8002, 0.2046], ["H", "4b", 0.1643, 0.1274, 0.7657], ["H", "4b", 0.2234, 0.5807, 0.6094], ["Cl", "2a", 0, 0.2842, 0.2526]], "relaxed_in": "r²SCAN", "starting_structure": "a calculated one from the Alexandria database"}, "values": {"band_gap_eV": 7.13, "gap_type": "indirect", "valence_top_at": "near k = (0, 0.5, 0.38)", "conduction_bottom_at": "zone-boundary point k = (0.5, 0.5, 0.5)", "least_direct_gap_eV": 7.21, "least_direct_gap_at": "zone-boundary point k = (0.5, 0.5, 0.5)", "band_gap_with_spin_orbit_eV": 7.13}, "ground_state": {"method": "r²SCAN", "program": "dft", "energy_above_hull_meV_per_atom": 29, "band_gap_eV": 6.38, "magnetic_order": "none"}, "notes_on_the_results": {"notes": ["Spin–orbit coupling doesn't change the gap in r²SCAN on this structure, and so is taken not to change HSE06's."], "on_the_method": {"known_error": "In our tests on 19 halides to which it gave over 6 eV, HSE06 was 2 eV narrower than the measured gap on average."}}, "run_times": {"this_property": ["HSE06 single point with band energies (24 atoms, 30 k-points, bands at 11 k-points): 14 s on 16 vCPUs (Intel Xeon).", "r²SCAN+SOC single point with band energies (24 atoms, 40 k-points, with a search for the band edges over many further k-points): 33 s on 16 vCPUs (Intel Xeon).", "Together these used 13 vCPU-minutes.", "Of these, the runs added for a study of the band edges with spin–orbit coupling (methods run: r²SCAN+SOC) used 8.8 vCPU-minutes.", "A calculation may also rest on runs that weren't added for it."]}}